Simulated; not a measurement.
{"subject": "Segregation of S in place of Mo to the (112)[1-10] symmetric tilt boundary of MoSi2 (C11b)", "series": ["Guests in place of Mo at the (112)[1-10] symmetric tilt boundary of MoSi2 (C11b), in which the guest changes", "S in place of Mo at the grain boundaries of MoSi2 (C11b), in which the boundary changes"], "method": "Plane-wave PAW r²SCAN, at a cutoff of 450 eV, with no spin–orbit coupling, zero-point energy or entropy. The periodic cell has 168 sites and one guest for every 0.82 nm² of the boundary, 9.1 Å from its images. Its size is fixed, and its second boundary, whose atoms are held, is 14.1 Å away. The learned potential PET-MAD proposed forms at the boundary from 24 starts. r²SCAN relaxed 2 of those forms, mostly the likeliest to be lowest. The perfect crystal, in a cell of 81 sites, was searched likewise. Throughout, the perfect crystal included, the guest replaces one Mo atom. It may prefer another sort of site, which isn't compared here. A guest beside a vacancy wasn't tried, and a large one may lie lower there. Relaxations ran to 0.015 eV/Å, looser than the program's default, on 5 k-points with a Gaussian smearing of 0.25 eV. Each energy is a single point on 24 k-points, at a smearing of 0.15 eV, with a search for lower electronic states, extrapolated to no smearing. In those the program solves a few k-points and interpolates to the rest, which isn't its default, and the search's trials take a coarser mesh. The other cells' meshes are about as dense. The other methods are such single points on r²SCAN's lowest structures, scaled to their own volume of MoSi2: PBEsol (300 eV, lengths × 0.9978) and RPBE (300 eV, lengths × 1.0101). Neighbours are an element's atoms up to 1.25 times as far as its nearest. A Bader charge is left out where the program warned that the basins are ill-defined. A segregation energy is a form's energy less that of the guest's lowest form in the perfect crystal, so a negative one means that the boundary binds it. The perfect crystal's lowest form was also relaxed in r²SCAN in a cell of 432 sites. That changes its lowest energy by +0.00 eV in r²SCAN, +0.01 eV in PBEsol and +0.01 eV in RPBE, and the segregation energies count from there. Whether the guest would dissolve or precipitate isn't tested.", "known_errors": "In our tests on 6 cases in conducting compounds, twice the area moved the lowest segregation energy by 0.03 eV on average (3% of the mean size, and at most 0.05 eV), and the change in the work of separation by 0.02 eV on average (2% of the mean size, and at most 0.03 eV). Harder searches on other potentials found a form over 0.05 eV lower, in the bulk or at the boundary, in 1 of 20 random cases, and on the faces in 1 of 20. The wider cells were of NiAl, RuAl and TiN, the searches were in those, ZrN and TaN, and neither had a silicide or an antisite. In MoSi2 and WSi2 a defect's energy can converge slowly with the cell's size. So a weak binding's sign may differ at a lower coverage. ", "lab_check": "Too few measurements could be compared to pass or fail our segregation energies in conducting compounds. Against the only one, a loosely measured free energy in NiAl, r²SCAN bound the guest too strongly, by 438% of the measured size.", "clean_boundary": {"method": "r²SCAN", "crystal": "C11b", "disorientation_deg": 60.05, "energy_J_m2": 1.623, "excess_volume_A": 0.39, "work_of_separation_J_m2": 3.45, "roomiest_hole_radius_A": 2.3, "roomiest_hole_radius_in_the_bulk_A": 1.73, "repeat_in_coincidence_cells": 1, "found_by": "A search of 1,605 trials on interatomic potentials, ranked by the learned PET-MAD, varied the grains' slide, the boundary's number of atoms and its repeat, at the crystal's composition. r²SCAN relaxed the lowest candidates, and this is the lowest of those that ended soundly, or the simplest that ties with it."}, "in_the_perfect_crystal": [{"form": "in place of Mo", "r²SCAN": {"site_without_the_guest": {"neighbours": "10 Si at a mean 2.60 Å and 4 Mo at a mean 3.20 Å", "Voronoi_volume_A3": 13.3}, "guest_off_that_site_A": 0.84, "guest_to_neighbours_A": {"Si": [2.08, 2.38, 2.38, 2.39, 2.39]}, "guest_Voronoi_volume_A3": 13.6, "largest_move_of_the_host_A": 0.3, "guest_Bader_charge_e": -1.58}}], "at_the_boundary": [{"form": "in place of Mo, on the plane (the roomiest site)", "such_places_per_nm2": 4.89, "r²SCAN": {"site_without_the_guest": {"neighbours": "10 Si at a mean 2.69 Å and 4 Mo at a mean 3.37 Å", "Voronoi_volume_A3": 15.6}, "guest_off_that_site_A": 1.22, "guest_to_neighbours_A": {"Si": [2.34, 2.34, 2.65, 2.65], "Mo": [2.56, 2.56]}, "guest_Voronoi_volume_A3": 16.5, "largest_move_of_the_host_A": 0.18, "segregation_energy_eV": -2.14}}, {"form": "off its site, 0.4 Å from the plane, with one Mo site (the tightest) left empty 1.8 Å away", "such_places_per_nm2": 9.78, "r²SCAN": {"site_without_the_guest": {"neighbours": "9 Si at a mean 2.59 Å and 4 Mo at a mean 3.27 Å", "Voronoi_volume_A3": 14.5}, "guest_off_that_site_A": 1.84, "guest_to_neighbours_A": {"Si": [2.34, 2.43, 2.75, 2.79, 2.81, 2.81], "Mo": [2.42, 2.57, 2.57]}, "guest_Voronoi_volume_A3": 14.7, "largest_move_of_the_host_A": 0.16, "guest_Bader_charge_e": -1.0, "segregation_energy_eV": -1.21}}], "lowest_form": {"segregation_energy_eV": {"r²SCAN": -2.14, "PBEsol": -2.03, "RPBE": -1.96}, "agreement": "The methods agree on the sign. In r²SCAN, PBEsol and RPBE the boundary binds the guest. They span 0.18 eV, or 8% of the largest."}, "cohesion": {"method": "The cell is parted at the weakest cut that was found for the clean boundary (others may be as weak) by 13 Å of vacuum, with a dipole correction, and relaxed. The change in the work of separation is the guest's energy on the faces less that in its lowest form at the boundary (Rice and Wang's measure), so a positive one strengthens it and a negative one embrittles it. This is ideal brittle parting, with no plasticity, and it matters only as far as the guest gathers there. r²SCAN relaxed 4 of the potential's forms on the faces.", "lab_check": "Too few measurements could be compared to pass or fail our changes to cohesion in conducting compounds. r²SCAN had the right sign for 0 of 2 guests that mechanical tests find to strengthen NiAl's boundaries, or for 2 of 2 with the guest left where the cut finds it. No other compound was checked.", "with_the_guest_in_its_lowest_form_on_or_just_under_either_face": {"form": "1.2 Å beyond the outermost plane of a face that ends in Si, with one Mo site left empty on the other face", "r²SCAN": {"site_without_the_guest": {"neighbours": "7 Si at a mean 2.55 Å and 2 Mo at a mean 3.15 Å"}, "guest_to_neighbours_A": {"Si": [2.08], "Mo": [2.45]}, "largest_move_of_the_host_A": 0.35, "guest_Bader_charge_e": -1.12, "change_in_work_function_eV": 0.1, "segregation_energy_eV": -5.35}}, "with_the_guest_left_where_that_cut_finds_it": "the same form"}, "structure": {"about": "The lowest form at the boundary, relaxed in r²SCAN, in Å, from the guest outwards. The boundary is normal to z.", "cell": [[9.056, 0.0, 0.0], [4.528, 9.035, 0.0], [0.0, 0.0, 28.2]], "atoms": "S 0.00 0.00 0.00; Si 1.01 -1.51 -1.48; Si 1.01 -1.51 1.48; Mo -1.34 -0.40 -2.15; Mo -1.34 -0.40 2.15; Si -1.49 1.87 -1.12; Si -1.49 1.87 1.13; Si 0.96 0.79 2.75; Si 0.96 0.79 -2.75; Si -1.38 -2.77 -1.14; Si -1.38 -2.77 1.14; Si 0.91 3.05 1.41; Si 0.91 3.05 -1.41; Si 3.07 1.75 1.11; Si 3.07 1.75 -1.11; Mo -3.67 0.75 0.00; Mo 0.88 -3.72 0.00; Mo 3.22 -0.43 2.29; Mo 3.22 -0.43 -2.29; Si -3.62 -1.45 -1.35; Si -3.62 -1.45 1.35; Si -1.32 1.86 -3.56; Si -1.33 1.86 3.56; Mo 0.92 -1.53 -4.12; Mo 0.92 -1.53 4.12; Si -3.61 0.74 -2.75; Si -3.61 0.74 2.75; Si -1.34 -2.66 -3.57; Si -1.34 -2.66 3.57; Si 0.91 -3.80 -2.77; Si 0.91 -3.80 2.77; Mo -1.36 4.12 -2.23; Mo -1.36 4.12 2.23; Si -1.33 -0.41 -4.76; Si -1.33 -0.41 4.76; Si 3.21 1.85 3.58; Si 3.21 1.85 -3.58; Mo 0.92 3.00 -4.14; Mo 0.92 3.00 4.14; Mo -3.62 -3.77 0.00; Si 3.19 -2.67 3.57; Si 3.19 -2.67 -3.57; Si 0.93 0.75 -5.42; Si 0.93 0.75 5.42; Mo 3.18 4.11 2.24; Mo 3.18 4.11 -2.24; Mo -3.58 -1.52 -4.10; Mo -3.58 -1.52 4.10; Si 3.20 -0.41 4.79; Si 3.20 -0.41 -4.78; Si -3.61 -3.80 -2.75; Si -3.61 -3.80 2.75; Si 5.37 3.06 1.35; Si 5.37 3.06 -1.35; Si -1.34 4.11 -4.77; Si -1.34 4.11 4.77; Mo -1.34 1.86 -6.10; Mo -1.34 1.86 6.10; Si -5.85 -2.71 -1.14; Si -5.85 -2.71 1.14; Si -3.60 0.75 -5.42; Si -3.60 0.75 5.42; Si 0.93 -3.77 -5.43; Si 0.93 -3.77 5.43; Mo -1.34 -2.66 -6.11; Mo -1.34 -2.66 6.11; Si 0.93 -1.54 -6.73; Si 0.93 -1.54 6.73; Si 3.19 4.11 -4.77; Si 3.19 4.11 4.77; Mo 3.19 1.86 -6.12; Mo 3.19 1.86 6.12; Mo 3.19 -2.65 6.11; Mo 3.19 -2.65 -6.11; Si 0.93 2.99 6.73; Si 0.93 2.99 -6.73; Mo 5.46 2.99 4.12; Mo 5.46 2.99 -4.12; Si -3.60 -3.77 -5.43; Si -3.60 -3.77 5.43; Si -1.34 -0.39 -7.41; Si -1.34 -0.39 7.41; Si -3.60 -1.53 -6.72; Si -3.60 -1.53 6.72; Si 3.19 -0.39 -7.41; Si 3.19 -0.39 7.41; Mo 0.93 0.73 8.03; Mo 0.93 0.73 -8.03; Si -1.33 4.13 -7.41; Si -1.34 4.13 7.41; Mo -3.60 0.73 -8.03; Mo -3.60 0.73 8.03; Mo 0.93 -3.78 8.03; Mo 0.93 -3.78 -8.03; Si -1.33 1.85 -8.70; Si -1.33 1.85 8.70; Si 3.19 4.13 7.41; Si 3.19 4.13 -7.41; Si 5.46 2.98 6.72; Si 5.46 2.98 -6.72; Si -1.33 -2.67 -8.70; Si -1.34 -2.67 8.70; Si 3.19 1.85 8.70; Si 3.19 1.85 -8.70; Si 0.93 -1.52 9.37; Si 0.93 -1.52 -9.37; Mo -3.60 -3.78 -8.03; Mo -3.60 -3.78 8.03; Si 0.93 3.00 9.37; Si 0.93 3.00 -9.37; Mo -1.33 -0.40 -10.02; Mo -1.33 -0.40 10.02; Si -3.60 -1.52 -9.37; Si -3.60 -1.52 9.37; Mo 3.19 -0.40 -10.02; Mo 3.19 -0.40 10.02; Si 0.93 0.74 10.55; Si 0.93 0.74 -10.55; Si -5.86 -2.67 -8.70; Si -5.86 -2.67 8.70; Mo -1.33 4.12 -10.02; Mo -1.33 4.12 10.02; Si -3.60 0.74 -10.55; Si -3.60 0.74 10.55; Si 0.93 -3.78 10.55; Si 0.93 -3.78 -10.55; Si 5.46 3.00 9.37; Si 5.46 3.00 -9.37; Mo 3.19 4.12 -10.02; Mo 3.19 4.12 10.02; Si -1.33 1.86 11.36; Si -1.33 1.86 -11.36; Si -1.33 -2.66 11.36; Si -1.33 -2.66 -11.36; Si -3.60 -3.78 -10.55; Si -3.60 -3.78 10.55; Si 3.19 1.86 11.36; Si 3.19 1.86 -11.36; Mo 0.93 -1.52 -11.91; Mo 0.93 -1.52 11.91; Si 3.19 -2.66 11.36; Si 3.19 -2.66 -11.36; Mo 0.93 2.99 11.91; Mo 0.93 2.99 -11.91; Mo -3.60 -1.52 -11.90; Mo -3.60 -1.52 11.91; Si -1.33 -0.48 -12.76; Si -1.33 -0.48 12.76; Si 0.93 0.80 -12.97; Si 0.93 0.80 12.97; Si 3.20 -0.48 -12.76; Si 3.20 -0.48 12.76; Mo 5.46 2.99 11.91; Mo 5.46 2.99 -11.91; Si -1.33 4.04 -12.76; Si -1.33 4.04 12.76; Si -3.60 0.80 -12.97; Si -3.60 0.80 12.97; Si 0.93 -3.72 -12.97; Si 0.93 -3.72 12.97; Si 3.20 4.04 -12.76; Si 3.20 4.04 12.76; Si -3.60 -3.72 -12.97; Si -3.60 -3.72 12.97; Mo -1.33 1.82 -14.10; Mo -1.33 -2.70 -14.10; Mo 3.19 1.82 -14.10; Mo -5.86 -2.70 -14.10"}, "run_times": ["relaxations with the learned potential PET-MAD, which propose the guest's sites, 3 runs (81 to 168 atoms): 66 to 242 s each on 16 vCPUs (Intel Xeon).", "r²SCAN relaxation, 18 runs (81 to 168 atoms): 65 to 1,449 s each on 8 vCPUs (AMD EPYC, Intel Xeon).", "r²SCAN single point, with a search for lower electronic states, in the DFT code, 4 runs (81 atoms): 222 to 372 s each on 8 vCPUs (AMD EPYC).", "PBEsol stresses of the perfect crystal, for its lattice, in the DFT code (3 atoms): 20 s on 16 vCPUs (AMD EPYC).", "PBEsol single point, with a search for lower electronic states, in the DFT code, 4 runs (81 atoms): 78 to 132 s each on 8 vCPUs (AMD EPYC).", "RPBE stresses of the perfect crystal, for its lattice, in the DFT code (3 atoms): 19 s on 16 vCPUs (AMD EPYC).", "RPBE single point, with a search for lower electronic states, in the DFT code, 4 runs (81 atoms): 99 to 120 s each on 8 vCPUs (AMD EPYC).", "r²SCAN single point, with a search for lower electronic states, in the DFT code, 5 runs (168 atoms): 38 to 63 s each on one H200.", "PBEsol single point, with a search for lower electronic states, in the DFT code (168 atoms): 286 s on 16 vCPUs (AMD EPYC).", "PBEsol single point, with a search for lower electronic states, in the DFT code, 3 runs (168 atoms): 26 to 33 s each on one H200.", "RPBE single point, with a search for lower electronic states, in the DFT code (168 atoms): 266 s on 16 vCPUs (AMD EPYC).", "RPBE single point, with a search for lower electronic states, in the DFT code, 3 runs (168 to 432 atoms): 23 to 32 s each on one H100.", "r²SCAN single point, with a search for lower electronic states, in the DFT code, 3 runs (168 to 432 atoms): 58 to 95 s each on one H100.", "RPBE single point, with a search for lower electronic states, in the DFT code, 2 runs (168 atoms): 24 to 25 s each on one H200.", "rev-vdW-DF2 stresses of the perfect crystal, for its lattice, in the DFT code (3 atoms): 36 s on 16 vCPUs (Intel Xeon).", "rev-vdW-DF2 single point, with a search for lower electronic states, in the DFT code, 2 runs (81 atoms): 110 to 112 s each on 8 vCPUs (AMD EPYC).", "r²SCAN relaxation (432 atoms): 18 s on one H100.", "PBEsol single point, with a search for lower electronic states, in the DFT code, 2 runs (432 atoms): 24 to 35 s each on one H100.", "rev-vdW-DF2 single point, with a search for lower electronic states, in the DFT code, 2 runs (432 atoms): 26 to 34 s each on one H100."]}